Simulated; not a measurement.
{"material": "amorphous SiO₂/largely crystalline HfO₂ with an oxide layer of 75% Ho and 25% U", "family": "dipole layers between amorphous silica and largely crystalline hafnia", "design": {"dopant": "U", "codopant": "Ho", "share": 75}, "added_cations_1e14_per_cm2": {"Ho": 5.44, "U": 1.81}, "method": "Learned potentials made this structure. NEP89 quenched the two films, and PET-MAD relaxed them, and then, with every mass set to 25 u, melted the middle of the stack at 5000 K, held it at 3200 K for 4.5 ps, cooled it to 1400 K in 9 ps and then to 100 K, and relaxed it. r²SCAN in our DFT code at 500 eV (PAW, Γ point, dipole correction) then relaxed it for up to 12 steps, towards 0.12 eV/Å. Atoms tagged 0 stayed where the potentials put them, and those tagged 2 moved as one body. The undoped stacks' and crystalline oxides' values were calculated beforehand in our DFT code, with the same PAW files. A threshold shift is the vacuum step of a blank, which is the same stack with a layer of HfO₂, less this stack's. The learned potential is poor for open 4f shells, so it melted Y in place of Ho, and only the DFT relaxation tells the two apart. There Ho is trivalent, with its 4f electrons held in the core, so their levels are left out of the gap.", "check_against_measurements": "This method missed its check: for six elements, differences between mean shifts were 0.32 V off, where 0.25 was allowed and predicting no change gives 0.44. That supports a large change's direction, and not its size. The other quantities are unchecked. No measured shift was compared for Ho. No measured shift was compared for U.", "limits": "There is no silicon channel, gate metal or fixed charge, and the layer was put at the interface by hand. The potentials have no explicit long-range electrostatics. PET-MAD's energies favour large dipoles more than r²SCAN's do, so it probably exaggerates differences between layers. The slab's free faces can set its gap. The melt's height is fixed by an assumed volume for each oxide, which the added thickness mostly repeats.", "note": "This is one small glass. Its step scatters from glass to glass by 0.6 to 1.2 V, depending on the layer, so only the mean of many is a prediction. A state's shares are as our DFT code divides it among the atoms, and another division would give other shares.", "caution": "Some of these results are doubtful; see the notes after them.", "zero_of_the_shifts": "The blank only adds HfO₂ to HfO₂, which should shift nothing, yet its vacuum step lies 0.26 ± 0.05 V from that of the stack with no layer, for an unknown cause. So the zero of these shifts is unsure by about that much, and those from the blank were mostly more negative than the measured ones. This layer's mean shift is negative from the blank and positive from the stack with no layer, so the calculation doesn't show which way it moves a threshold.", "threshold_shift_of_all_cells_V": {"mean": -0.225, "standard_error": 0.073, "cells": 126, "mean_from_the_stack_with_no_layer": 0.042}, "r2SCAN": {"vacuum_step_hafnia_less_silica_eV": -2.013, "slab_gap_eV": 1.825, "highest_filled_state_shares": {"Si": 0.03, "O": 0.94, "Hf": 0.01, "U": 0.0, "Ho": 0.02}, "lowest_empty_state_shares": {"Si": 0.0, "O": 0.1, "Hf": 0.0, "U": 0.9, "Ho": 0.0}, "threshold_shift_V": 0.038, "largest_force_left_eV_per_angstrom": 0.082, "dopants": {"Ho": {"effective_coordination_number": 5.31, "oxygen_bond_angstrom": 2.268, "share_of_its_oxygens_on_Si": 0.24, "share_of_its_oxygens_on_Hf": 0.72}, "U": {"effective_coordination_number": 3.94, "oxygen_bond_angstrom": 1.987, "share_of_its_oxygens_on_Si": 0.11, "share_of_its_oxygens_on_Hf": 0.44}}, "Si_O_Si_bridges": 43, "oxygens_on_one_Si": 10, "O_O_bonds": 0}, "structure_from_the_learned_potentials": {"cell_angstrom": [10.5, 10.5, 30.0], "elements": "Si Si O O O Si O Si Si O O Si O O Si O O O O O O Si O O Si Si Si Si O O O Si O O O O Si O Si O O O O O Si O O O Si O O Si O Si O O Si O O O Si O Si O O O O O Si O Si O O O O Hf O Hf O Hf O O Hf O Hf Hf O O Hf O O O Hf O Hf O Hf O O O Hf O Hf O Hf Hf O Hf O O O O O O O O O O O O Hf O O O O Hf Hf O O Hf O O O Hf Hf Hf O Hf O O Hf O O O O O O O O O U U O Ho O Ho O Ho Ho Ho O O O O Ho O O", "tags": "01101100010001111011011010111101100111011111110010010011101000001100010021211111222212222112121221111122111221211121212122121212122221222111221111111111111111111111111", "positions_angstrom": [[5.265, 9.789, 6.49], [7.497, 5.791, 9.517], [1.785, 7.196, 12.526], [4.364, 3.748, 6.895], [8.585, 5.294, 10.588], [0.54, 6.149, 12.55], [2.082, 4.79, 7.546], [4.171, 7.804, 8.504], [0.012, 1.104, 7.217], [4.348, 6.202, 11.892], [4.382, 6.175, 8.223], [0.307, 8.926, 6.226], [2.952, 1.602, 7.7], [8.219, 9.167, 12.364], [9.498, 8.502, 11.654], [5.328, 1.783, 14.78], [1.482, 4.078, 15.773], [5.263, 8.869, 7.868], [9.49, 2.942, 11.333], [9.715, 7.066, 12.349], [6.665, 4.502, 9.016], [5.173, 7.325, 11.102], [1.774, 2.932, 9.424], [0.81, 10.486, 6.329], [6.88, 8.679, 13.191], [8.231, 9.89, 6.463], [1.715, 8.791, 12.801], [0.034, 4.271, 14.978], [10.164, 2.845, 14.347], [1.55, 9.097, 14.386], [0.596, 0.721, 8.715], [5.948, 1.0, 13.496], [0.78, 0.406, 19.22], [3.448, 6.298, 5.854], [4.139, 8.991, 5.564], [0.473, 5.475, 13.973], [3.218, 0.577, 11.931], [7.074, 2.619, 10.748], [2.056, 1.378, 9.033], [3.007, 4.102, 13.117], [9.364, 8.341, 10.049], [3.02, 9.46, 12.159], [6.456, 6.782, 10.259], [5.235, 4.601, 13.761], [9.905, 4.352, 10.585], [2.144, 1.25, 12.931], [1.498, 8.148, 5.435], [10.365, 4.466, 9.022], [7.976, 2.866, 12.073], [6.758, 9.815, 5.804], [2.825, 8.132, 7.645], [5.932, 3.365, 9.941], [8.307, 6.558, 8.315], [2.994, 7.885, 6.038], [4.136, 8.022, 10.07], [2.858, 0.77, 10.316], [4.346, 4.666, 12.379], [8.932, 0.849, 6.854], [0.305, 9.427, 12.131], [9.318, 9.075, 5.536], [3.603, 5.219, 7.115], [0.397, 2.699, 7.107], [4.455, 2.186, 7.502], [5.073, 0.924, 6.665], [4.836, 3.868, 11.042], [0.621, 5.065, 11.378], [5.297, 2.321, 8.901], [10.45, 8.149, 7.644], [1.056, 3.74, 8.216], [9.292, 5.02, 15.791], [9.045, 8.014, 8.474], [8.076, 9.159, 7.896], [2.137, 5.682, 24.506], [3.856, 0.7, 18.36], [9.132, 5.681, 24.502], [0.48, 9.04, 20.125], [4.356, 3.337, 18.328], [3.94, 3.605, 20.253], [6.975, 4.467, 18.781], [7.219, 2.611, 19.619], [9.126, 2.872, 24.562], [2.131, 0.431, 24.512], [0.384, 1.723, 24.14], [0.387, 0.469, 22.556], [5.165, 1.759, 16.898], [9.139, 9.56, 23.042], [9.137, 0.432, 24.513], [0.383, 3.196, 22.753], [3.884, 6.971, 24.138], [5.414, 1.925, 20.369], [6.981, 1.83, 17.868], [5.634, 8.121, 24.565], [7.377, 5.699, 20.383], [5.63, 0.431, 24.498], [5.24, 5.22, 17.642], [7.392, 0.464, 22.555], [2.135, 4.309, 23.034], [9.045, 4.334, 20.896], [2.663, 1.93, 20.609], [6.692, 6.326, 16.6], [3.659, 3.799, 15.011], [3.768, 5.511, 19.261], [9.13, 4.306, 23.036], [7.37, 5.718, 22.556], [0.114, 5.778, 20.487], [4.033, 0.421, 20.334], [9.17, 9.571, 20.918], [5.627, 4.311, 23.038], [2.137, 2.873, 24.562], [9.029, 6.989, 20.746], [2.134, 8.123, 24.564], [10.416, 5.391, 18.563], [1.768, 4.266, 20.752], [7.562, 7.174, 18.784], [7.389, 8.442, 22.753], [7.248, 9.748, 18.699], [5.63, 5.679, 24.516], [9.115, 1.874, 19.663], [3.872, 0.462, 22.55], [1.483, 7.227, 20.207], [5.635, 9.553, 23.035], [5.627, 2.871, 24.562], [2.34, 9.474, 17.058], [3.886, 8.438, 22.745], [5.987, 7.094, 20.725], [3.879, 1.722, 24.132], [1.951, 0.98, 17.402], [3.882, 3.186, 22.737], [5.479, 9.534, 20.869], [7.384, 6.971, 24.14], [0.387, 8.442, 22.743], [0.389, 5.719, 22.551], [7.377, 3.191, 22.743], [0.638, 2.259, 20.174], [0.387, 6.975, 24.134], [2.136, 9.559, 23.036], [3.889, 5.715, 22.554], [7.399, 8.645, 20.275], [8.246, 8.793, 16.425], [3.592, 5.489, 16.308], [7.38, 1.725, 24.134], [9.14, 8.121, 24.565], [2.487, 9.487, 20.826], [5.725, 4.358, 20.967], [4.307, 8.19, 15.156], [5.525, 3.819, 16.206], [10.084, 8.669, 18.431], [4.78, 0.961, 12.316], [5.639, 10.221, 16.632], [1.214, 6.94, 16.766], [2.735, 7.836, 16.01], [6.351, 8.435, 16.863], [4.688, 7.603, 17.797], [9.121, 0.142, 17.903], [7.847, 4.188, 12.938], [9.303, 6.805, 17.295], [6.366, 9.996, 13.991], [3.834, 7.394, 20.507], [7.195, 5.25, 14.603], [1.874, 4.814, 17.767], [3.16, 2.09, 16.166], [1.257, 2.764, 18.398], [7.417, 1.606, 12.998], [5.729, 8.431, 12.093], [0.421, 0.892, 14.084], [0.253, 0.714, 16.352], [7.09, 7.424, 14.159]]}, "structure_after_r2SCAN": {"cell_angstrom": [10.5, 10.5, 30.0], "elements": "Si Si O O O Si O Si Si O O Si O O Si O O O O O O Si O O Si Si Si Si O O O Si O O O O Si O Si O O O O O Si O O O Si O O Si O Si O O Si O O O Si O Si O O O O O Si O Si O O O O Hf O Hf O Hf O O Hf O Hf Hf O O Hf O O O Hf O Hf O Hf O O O Hf O Hf O Hf Hf O Hf O O O O O O O O O O O O Hf O O O O Hf Hf O O Hf O O O Hf Hf Hf O Hf O O Hf O O O O O O O O O U U O Ho O Ho O Ho Ho Ho O O O O Ho O O", "tags": "01101100010001111011011010111101100111011111110010010011101000001100010021211111222212222112121221111122111221211121212122121212122221222111221111111111111111111111111", "positions_angstrom": [[5.265, 9.789, 6.49], [7.506, 5.785, 9.503], [1.855, 7.178, 12.081], [4.364, 3.748, 6.895], [8.575, 5.272, 10.588], [0.64, 6.157, 12.418], [2.082, 4.79, 7.546], [4.171, 7.804, 8.504], [0.012, 1.104, 7.217], [4.522, 6.369, 12.031], [4.382, 6.175, 8.223], [0.307, 8.926, 6.226], [2.952, 1.602, 7.7], [8.38, 9.225, 12.37], [9.613, 8.527, 11.622], [5.481, 1.784, 14.677], [1.611, 4.149, 15.687], [5.263, 8.869, 7.868], [9.431, 2.836, 11.169], [9.804, 7.071, 12.283], [6.665, 4.502, 9.016], [5.255, 7.427, 11.076], [1.769, 2.929, 9.426], [0.81, 10.486, 6.329], [6.999, 8.705, 13.084], [8.231, 9.89, 6.463], [1.856, 8.698, 12.641], [0.223, 4.415, 14.835], [10.387, 3.013, 14.125], [1.792, 8.724, 14.258], [0.596, 0.721, 8.715], [6.068, 0.966, 13.414], [1.002, 0.427, 18.986], [3.448, 6.298, 5.854], [4.139, 8.991, 5.564], [0.737, 5.672, 13.924], [3.319, 0.581, 11.892], [6.893, 2.721, 10.886], [2.056, 1.378, 9.033], [3.062, 4.289, 13.073], [9.399, 8.363, 10.033], [3.147, 9.47, 12.11], [6.478, 6.797, 10.224], [5.393, 4.49, 13.56], [9.873, 4.301, 10.556], [2.276, 1.265, 12.922], [1.498, 8.148, 5.435], [10.365, 4.466, 9.022], [8.004, 2.845, 12.041], [6.758, 9.815, 5.804], [2.825, 8.132, 7.645], [5.857, 3.424, 9.919], [8.307, 6.558, 8.315], [2.994, 7.885, 6.038], [4.138, 8.021, 10.069], [2.894, 0.784, 10.302], [4.398, 4.782, 12.291], [8.932, 0.849, 6.854], [0.439, 9.432, 12.097], [9.318, 9.075, 5.536], [3.603, 5.219, 7.115], [0.397, 2.699, 7.107], [4.455, 2.186, 7.502], [5.073, 0.924, 6.665], [4.693, 4.059, 10.866], [0.58, 4.91, 11.428], [5.297, 2.321, 8.901], [10.45, 8.149, 7.644], [1.056, 3.74, 8.216], [9.434, 5.12, 15.599], [9.045, 8.014, 8.474], [8.076, 9.159, 7.896], [2.428, 5.655, 24.235], [4.033, 0.751, 18.137], [9.424, 5.655, 24.232], [0.75, 9.037, 19.849], [4.629, 3.341, 18.148], [4.196, 3.606, 20.058], [7.243, 4.498, 18.523], [7.463, 2.646, 19.412], [9.417, 2.846, 24.291], [2.423, 0.404, 24.241], [0.675, 1.696, 23.869], [0.679, 0.443, 22.286], [5.373, 1.797, 16.747], [9.431, 9.534, 22.772], [9.429, 0.406, 24.243], [0.674, 3.169, 22.483], [4.176, 6.945, 23.867], [5.667, 1.898, 20.14], [7.218, 1.864, 17.663], [5.926, 8.095, 24.294], [7.682, 5.709, 20.118], [5.922, 0.404, 24.228], [5.469, 5.232, 17.494], [7.684, 0.438, 22.285], [2.427, 4.282, 22.764], [9.338, 4.309, 20.637], [2.905, 1.923, 20.402], [6.81, 6.41, 16.43], [3.83, 3.844, 14.878], [4.025, 5.496, 19.085], [9.421, 4.28, 22.766], [7.662, 5.691, 22.285], [0.394, 5.795, 20.232], [4.283, 0.421, 20.088], [9.446, 9.575, 20.654], [5.919, 4.285, 22.768], [2.428, 2.847, 24.292], [9.325, 6.998, 20.517], [2.426, 8.097, 24.293], [10.606, 5.41, 18.327], [2.02, 4.268, 20.481], [7.864, 7.197, 18.548], [7.68, 8.415, 22.482], [7.502, 9.764, 18.472], [5.921, 5.653, 24.246], [9.341, 1.855, 19.426], [4.164, 0.436, 22.28], [1.76, 7.22, 19.879], [5.927, 9.526, 22.764], [5.919, 2.845, 24.292], [2.54, 9.523, 16.854], [4.177, 8.411, 22.475], [6.275, 7.063, 20.478], [4.171, 1.696, 23.861], [2.131, 1.023, 17.176], [4.173, 3.159, 22.467], [5.727, 9.499, 20.595], [7.675, 6.944, 23.869], [0.679, 8.415, 22.472], [0.68, 5.692, 22.28], [7.669, 3.165, 22.473], [0.876, 2.265, 19.983], [0.679, 6.949, 23.863], [2.428, 9.533, 22.766], [4.18, 5.688, 22.284], [7.676, 8.651, 20.039], [8.419, 8.795, 16.208], [3.79, 5.517, 16.183], [7.672, 1.698, 23.863], [9.431, 8.095, 24.295], [2.757, 9.477, 20.554], [6.051, 4.303, 20.693], [4.576, 8.228, 15.113], [5.754, 3.887, 16.016], [10.323, 8.727, 18.172], [4.886, 0.958, 12.255], [5.842, 10.264, 16.53], [1.454, 6.962, 16.685], [2.969, 7.82, 15.902], [6.535, 8.485, 16.694], [4.858, 7.708, 17.782], [9.356, 0.206, 17.726], [8.067, 4.126, 12.963], [9.569, 6.883, 17.058], [6.483, 9.977, 13.958], [4.163, 7.467, 20.155], [7.283, 5.253, 14.496], [2.083, 4.835, 17.639], [3.346, 2.179, 16.018], [1.489, 2.783, 18.212], [7.557, 1.536, 12.94], [5.889, 8.612, 11.919], [0.442, 1.056, 13.886], [0.428, 0.774, 16.098], [7.154, 7.381, 13.958]]}, "notes_on_the_results": {"known_limit": "Where our DFT code holds a lanthanide's 4f shell in the core, it uses pslibrary's PAW files with an added f projector. That projector was set by agreement with VASP, so a repeat in VASP isn't wholly independent. "}, "run_times": ["melt and quench of 2 cells with the learned potential PET-MAD, 64 runs (167 atoms): 2,405 to 5,706 s each on 4 vCPUs (AMD EPYC, Intel Xeon).", "r²SCAN relaxation in our DFT code, 128 runs (167 atoms): 357 to 2,439 s each on 16 vCPUs (AMD EPYC, Intel Xeon).", "HSE06 single point in our DFT code, 4 runs (167 atoms): 671 to 1,507 s each on 16 vCPUs (AMD EPYC, Intel Xeon)."]}